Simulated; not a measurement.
{"formula": "Ca2Rh2Sn", "space_group": "C2/c", "property": "orbital make-up of the electronic states", "method": {"name": "r²SCAN, with Löwdin's projections of the states", "program": "our DFT code", "known_error": "In our tests on 61 crystals, our DFT code and VASP agreed within 0.05 eV on a centre and 1 point on a share nine times in ten, but another choice of orbitals often changes a share by 10 to 60% of itself, and typically moves a centre by 0.1 eV, or by 0.3 for an early metal's d and 0.7 for a metal's p."}, "notes": ["Our DFT code projects the states on free atoms' orbitals, made orthogonal by Löwdin's method, and our own script averages over energy, so counts and shares are approximate.", "A shell's centre is the mean energy of the middle 80% of its filled states, over all its element's atoms, and its marks are the means around their 10% and 90% points. Its count includes its share of the bonds, so a formally empty shell has one too.", "Energies are from the Fermi level, and states are counted down to −12 eV, or −17 for Sn 5s and Sn 5p. A shell may have gaps between its marks, so its centre is a mean and needn't be a level. Weight in a distant band can pull a mark far out, and the centre too.", "Densities of states are of both spins, and are converged to about 5%, except beside narrow peaks and in dips. Those at the Fermi level are averaged over about 0.1 eV, so beside a steep edge they take in its tail.", "The rest of the states lies in shells that aren't named, such as most elements' outer s, or in no orbital, as between the atoms. Most metals' empty p shells aren't projected on, so their neighbours' counts and shares take in part of that weight.", "The empty d shell of Ca is projected on for the shares, and not for the counts.", "The d shell of Ca is wide enough to take in part of the neighbours' states, so its weight at the Fermi level can be too high.", "These states are calculated without spin–orbit coupling, which would split Sn 5p."], "structure": {"cell": {"a": 10.081, "b": 5.732, "c": 7.913, "beta": 104.3}, "sites": [["Ca", "8f", 0.1459, 0.142, 0.1453], ["Rh", "8f", 0.1394, 0.3505, 0.5086], ["Sn", "4e", 0, 0.6166, 0.25]], "relaxed_in": "r²SCAN", "starting_structure": "a calculated one from the Open Quantum Materials Database"}, "values": {"filled_shells": {"Rh 4d": {"electrons_per_atom": 8.7, "centre_eV": -2.05, "lower_mark_eV": -3.4, "upper_mark_eV": -0.8}, "Sn 5s": {"electrons_per_atom": 1.5, "centre_eV": -7.72, "lower_mark_eV": -8.5, "upper_mark_eV": -3.0}, "Sn 5p": {"electrons_per_atom": 3.1, "centre_eV": -2.9, "lower_mark_eV": -4.2, "upper_mark_eV": -0.6}}, "states_at_the_fermi_level_per_eV_per_atom": 0.41, "mean_states_per_eV_per_atom_in_ranges_from_the_fermi_level": {"−1.5 to 0 eV": 0.92, "−0.3 to 0 eV": 0.4, "0 to 0.3 eV": 0.43, "0 to 1.5 eV": 0.5}, "shares_at_the_fermi_level_percent": {"Rh 4d": 47, "Sn 5p": 23, "Ca 3d": 14, "Sn 5s": 2, "the rest": 14}, "states_at_the_fermi_level_per_eV_per_atom_of_its_element": {"Ca 3d": 0.15, "Rh 4d": 0.48, "Sn 5s": 0.044, "Sn 5p": 0.48}}, "ground_state": {"method": "r²SCAN", "program": "our DFT code", "energy_above_hull_meV_per_atom": 3, "magnetic_order": "none"}, "notes_on_the_results": {"notes": ["Within 1.5 eV of the Fermi level the density of states, per eV and atom and averaged over about 0.1 eV, is highest (2.06) at the lower end of that range. Within 1.5 eV of the Fermi level it is lowest (0.25) at +0.55 eV."]}, "run_times": {"this_property": ["Our DFT code, r²SCAN single point with density of states, 2 runs (10 atoms, 245 k-points, 1,764-point k-mesh for the density of states): 46 to 48 s each on 16 vCPUs (AMD EPYC).", "Of these, the runs added for the analysis of the shells (methods run: r²SCAN) used 13 vCPU-minutes.", "Of these, the runs added for the analysis of the Fermi level (methods run: r²SCAN) used 12 vCPU-minutes.", "A calculation may also rest on runs that weren't added for it."]}}